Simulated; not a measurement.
{"subject": "Segregation of S to the coincidence interface of Cu(111) with Ta-terminated rock-salt TaN(111)", "series": ["Guests at the coincidence interface of Cu(111) with Ta-terminated rock-salt TaN(111), in which the guest changes", "S at the interfaces of Cu (fcc), in which the other material or the faces that meet changes"], "method": "Plane-wave PAW r²SCAN in our DFT code, at a cutoff of 510 eV, with no spin–orbit coupling, zero-point energy or entropy. The periodic cell has 154 sites and one guest for every 0.72 nm² of the interface, 9.1 Å from its images. Its size is fixed, and its second interface, whose atoms are held, is 14.6 Å away across the Cu. The learned potential PET-MAD proposed forms at the interface from 100 starts. r²SCAN relaxed 8 of those forms, mostly the likeliest to be lowest. The perfect crystal, in a cell of 108 sites, was searched likewise. The starts had the guest both on sites and in holes, and an atom that it replaces goes to the perfect crystal. A guest beside a vacancy wasn't tried, and a large one may lie lower there. Nor was it tried on the sites of the TaN or inside that, where it may lie lower. Relaxations ran to 0.015 eV/Å, looser than the program's default, on 6 k-points with a Gaussian smearing of 0.25 eV. Each energy is a single point on 33 k-points, at a smearing of 0.15 eV, with a search for lower electronic states, extrapolated to no smearing. In those the program solves a few k-points and interpolates to the rest, which isn't its default, and the search's trials take a coarser mesh. The other cells' meshes are about as dense. The other methods are such single points on r²SCAN's lowest structures, scaled to their own volume of Cu: PBEsol (480 eV, lengths × 0.9964) and RPBE (480 eV, lengths × 1.0269). Neighbours are an element's atoms up to 1.25 times as far as its nearest. A segregation energy is a form's energy less that of the guest's lowest form in the perfect crystal, so a negative one means that the interface binds it. Whether the guest would dissolve or precipitate isn't tested.", "known_errors": "In our tests on 6 cases at interfaces, twice the area moved the lowest segregation energy by 0.04 eV on average (8% of the mean size, and at most 0.11 eV), and the change in the work of separation by 0.07 eV on average (8% of the mean size, and at most 0.18 eV). Harder searches on other potentials found a form over 0.05 eV lower, in the bulk or at the interface, in none of 20 random cases, and on the faces in 4 of 20. None of those tests had a compound wire or SiO2. ", "lab_check": "Too few measurements could be compared to pass or fail our segregation energies at interfaces. Against the only one, a loosely measured enthalpy at Al's interface with Al₂O₃, r²SCAN bound the guest too weakly, by 57% of the measured size.", "clean_interface": {"method": "r²SCAN", "surface_cells_of_wire_and_partner": [13, 9], "angle_between_their_shortest_lattice_vectors_deg": 13.9, "wire_strain_percent": 0, "partner_principal_strains_percent": [-2.3, -2.3], "wire_thickness_A": 14.6, "partner_thickness_A": 10.1, "wire_atoms_in_a_full_layer": 13, "wire_atoms_added_at_the_interface": 0, "wires_outer_layers": [{"atoms": 13, "spacing_from_the_partners_first_layer_A": 2.23}], "pairs_across_the_interface": {"Cu-N": {"shortest_A": 3.46}, "Cu-Ta": {"shortest_A": 2.46, "within_3.62_A": {"pairs_per_nm2": 52.8, "mean_A": 2.85}}}, "work_of_separation_J_m2": 4.08, "work_of_parting_one_layer_within_the_wire_J_m2": 2.9, "partner": "Every layer of it has distorted, by 0.15 to 0.3 Å.", "found_by": "learned potentials' searches over translations and the number of the wire's atoms, with the lowest forms relaxed in r²SCAN. The orientation and termination were chosen, and the interface was kept sharp."}, "in_the_perfect_crystal": [{"form": "in place of Cu", "r²SCAN": {"site_without_the_guest": {"neighbours": "12 Cu at a mean 2.53 Å", "Voronoi_volume_A3": 11.4}, "guest_to_neighbours_A": {"Cu": [2.55, 2.55, 2.56, 2.56, 2.56, 2.56, 2.57, 2.57, 2.57, 2.57, 2.57, 2.57]}, "guest_Voronoi_volume_A3": 11.9, "largest_move_of_the_host_A": 0.04, "guest_Bader_charge_e": -0.75}}, {"form": "interstitial", "r²SCAN": {"nearest_site_of_the_clean_cell_A": 1.49, "guest_to_neighbours_A": {"Cu": [2.08, 2.13, 2.13, 2.14, 2.14, 2.23]}, "guest_Voronoi_volume_A3": 9.6, "largest_move_of_the_host_A": 0.59, "guest_Bader_charge_e": -0.79, "above_the_lowest_eV": 1.96}}], "at_the_interface": [{"form": "in place of Cu, 1.6 Å from the plane (the tightest site)", "such_places_per_nm2": 1.39, "r²SCAN": {"site_without_the_guest": {"neighbours": "9 Cu at a mean 2.43 Å and 1 Ta at a mean 2.46 Å", "Voronoi_volume_A3": 11.0}, "guest_to_neighbours_A": {"Cu": [2.26, 2.26, 2.27, 2.5, 2.5, 2.51, 2.52, 2.53, 2.59], "Ta": [2.41]}, "guest_Voronoi_volume_A3": 10.8, "largest_move_of_the_host_A": 0.17, "guest_Bader_charge_e": -0.9, "segregation_energy_eV": -1.08}}, {"form": "in place of Cu, 0.7 Å from the plane", "such_places_per_nm2": 1.39, "r²SCAN": {"site_without_the_guest": {"neighbours": "9 Cu at a mean 2.56 Å and 3 Ta at a mean 2.87 Å", "Voronoi_volume_A3": 12.5}, "guest_off_that_site_A": 0.63, "guest_to_neighbours_A": {"Cu": [2.25, 2.27, 2.56, 2.61, 2.62], "Ta": [2.39, 2.5, 2.63]}, "guest_Voronoi_volume_A3": 12.7, "largest_move_of_the_host_A": 0.2, "guest_Bader_charge_e": -1.05, "segregation_energy_eV": -0.98}}, {"form": "in place of Cu, 0.7 Å from the plane", "such_places_per_nm2": 1.39, "r²SCAN": {"site_without_the_guest": {"neighbours": "9 Cu at a mean 2.57 Å and 3 Ta at a mean 2.84 Å", "Voronoi_volume_A3": 12.5}, "guest_off_that_site_A": 0.6, "guest_to_neighbours_A": {"Cu": [2.27, 2.33, 2.46, 2.65, 2.73], "Ta": [2.42, 2.47, 2.63], "N": [3.12]}, "guest_Voronoi_volume_A3": 12.8, "largest_move_of_the_host_A": 0.18, "guest_Bader_charge_e": -1.06, "segregation_energy_eV": -0.92}}, {"form": "in place of Cu, 1.1 Å from the plane", "such_places_per_nm2": 1.39, "r²SCAN": {"site_without_the_guest": {"neighbours": "9 Cu at a mean 2.57 Å and 2 Ta at a mean 2.73 Å", "Voronoi_volume_A3": 12.6}, "guest_off_that_site_A": 0.59, "guest_to_neighbours_A": {"Cu": [2.28, 2.3, 2.52, 2.62, 2.65], "Ta": [2.4, 2.48, 2.64], "N": [3.07]}, "guest_Voronoi_volume_A3": 12.7, "largest_move_of_the_host_A": 0.2, "guest_Bader_charge_e": -1.05, "segregation_energy_eV": -0.89}}, {"form": "in place of Cu, 1.0 Å from the plane", "such_places_per_nm2": 1.39, "r²SCAN": {"site_without_the_guest": {"neighbours": "9 Cu at a mean 2.57 Å and 3 Ta at a mean 2.79 Å", "Voronoi_volume_A3": 12.5}, "guest_off_that_site_A": 0.54, "guest_to_neighbours_A": {"Cu": [2.31, 2.34, 2.53, 2.76, 2.86, 2.88], "Ta": [2.44, 2.52, 2.53]}, "guest_Voronoi_volume_A3": 13.2, "largest_move_of_the_host_A": 0.18, "guest_Bader_charge_e": -1.04, "segregation_energy_eV": -0.66}}, {"form": "in place of Cu, 1.1 Å from the plane", "such_places_per_nm2": 1.39, "r²SCAN": {"site_without_the_guest": {"neighbours": "8 Cu at a mean 2.52 Å and 3 Ta at a mean 2.77 Å", "Voronoi_volume_A3": 12.5}, "guest_off_that_site_A": 0.46, "guest_to_neighbours_A": {"Cu": [2.35, 2.37, 2.5, 2.74, 2.77, 2.87], "Ta": [2.46, 2.53, 2.56], "N": [3.13]}, "guest_Voronoi_volume_A3": 13.2, "largest_move_of_the_host_A": 0.13, "guest_Bader_charge_e": -1.04, "segregation_energy_eV": -0.64}}, {"form": "in place of Cu, 1.0 Å from the plane (the roomiest site)", "such_places_per_nm2": 1.39, "r²SCAN": {"site_without_the_guest": {"neighbours": "9 Cu at a mean 2.58 Å and 3 Ta at a mean 2.81 Å", "Voronoi_volume_A3": 12.8}, "guest_off_that_site_A": 0.43, "guest_to_neighbours_A": {"Cu": [2.32, 2.37, 2.5, 2.66, 2.81, 2.84], "Ta": [2.49, 2.55, 2.62]}, "guest_Voronoi_volume_A3": 13.3, "largest_move_of_the_host_A": 0.15, "guest_Bader_charge_e": -1.08, "segregation_energy_eV": -0.49}}], "lowest_form": {"segregation_energy_eV": {"r²SCAN": -1.08, "PBEsol": -1.11, "RPBE": -1.01}, "agreement": "The methods agree on the sign. In r²SCAN, PBEsol and RPBE the interface binds the guest. They span 0.10 eV, or 9% of the largest.", "second_code": "On the same structures and the relaxations' k-points, VASP's r²SCAN differs from our DFT code's by +0.014 eV, or 1.3% of the value."}, "cohesion": {"method": "The cell is parted between its two materials by 13 Å of vacuum, with a dipole correction, and relaxed. The change in the work of separation is the guest's energy on the faces less that in its lowest form at the interface (Rice and Wang's measure), so a positive one strengthens it and a negative one embrittles it. This is ideal brittle parting, with no plasticity, and it matters only as far as the guest gathers there. r²SCAN relaxed 8 of the potential's forms on the faces. The two materials stay joined at the cell's second interface.", "lab_check": "This sort missed its lab check, of the sign of a guest's effect on adhesion. With the guest in the lowest form that counted on either face, r²SCAN (in some cases r²SCAN+rVV10) had the right sign in 12 of 13 cases where it lowers a measured adhesion, and in 6 of 11 where it raises one (3 of 11 before we found values on oxides' faces unsound, and stopped counting them). With the guest kept on the wire's face those were 9 of 13 and 9 of 11. Most of the measurements are loose, and a bare face can be far more reactive than a real one.", "doubts": ["Some of these results are doubtful; see the notes after them."], "with_the_guest_on_the_face_of_the_wire": {"form": "added, 1.6 Å beyond the outermost plane of the face of Cu", "r²SCAN": {"guest_to_neighbours_A": {"Cu": [2.21, 2.21, 2.21]}, "largest_move_of_the_host_A": 0.12, "guest_Bader_charge_e": -0.64, "change_in_work_function_eV": 0.27, "segregation_energy_eV": -2.21}, "change_in_work_of_separation_eV_per_guest": {"r²SCAN": -1.13, "PBEsol": -0.85, "RPBE": -0.99}, "at_this_coverage": {"r²SCAN": {"J_m2": -0.25, "percent_of_the_clean_work": -6.2}}, "agreement": "The methods agree on the sign. In r²SCAN, PBEsol and RPBE it lowers the work of this parting, which isn't the easiest. They span 0.28 eV, or 25% of the largest."}, "with_the_guest_on_the_face_of_the_other_material": {"form": "added, 1.8 Å beyond the outermost plane of the face of TaN", "r²SCAN": {"guest_to_neighbours_A": {"Ta": [2.47, 2.47, 2.47], "N": [3.01]}, "largest_move_of_the_host_A": 0.12, "guest_Bader_charge_e": -1.05, "change_in_work_function_eV": 0.09, "segregation_energy_eV": -4.7}, "change_in_work_of_separation_eV_per_guest": {"r²SCAN": -3.62, "PBEsol": -3.31, "RPBE": -3.31}, "at_this_coverage": {"r²SCAN": {"J_m2": -0.81, "percent_of_the_clean_work": -19.8}}, "agreement": "The methods agree on the sign. In r²SCAN, PBEsol and RPBE it lowers the work of separation of the interface. They span 0.31 eV, or 9% of the largest."}, "notes_on_the_results": {"doubts": ["The clean Cu parts more easily within itself, so this isn't where the joint would break, and its own atoms may also gain by staying on the other face."]}}, "structure": {"about": "The lowest form at the interface, relaxed in r²SCAN, in Å, from the guest outwards. The interface is normal to z.", "cell": [[8.849, 2.19, 0.0], [-6.321, 6.569, 0.0], [-0.134, -0.083, 24.787]], "atoms": "S 0.00 0.00 0.00; Cu -0.02 -1.50 -1.69; Cu -1.29 0.81 -1.67; Cu 1.34 0.76 -1.67; Ta 0.03 0.05 2.41; Cu -0.83 2.29 0.56; Cu 0.85 -2.28 0.57; Cu 2.42 -0.35 0.58; Cu -1.55 -1.89 0.59; Cu -2.42 0.43 0.60; Cu 1.61 1.95 0.57; Cu -2.62 -1.40 -1.55; Cu 2.56 -1.54 -1.55; Cu 0.10 3.01 -1.56; Cu -1.27 -0.70 -3.67; Cu 1.30 -0.72 -3.66; Cu 0.03 1.50 -3.66; Cu -1.23 -3.58 -1.46; Cu -2.48 2.90 -1.46; Cu 3.76 0.75 -1.46; Ta 2.20 -2.13 2.76; Cu 1.28 -3.65 -1.52; Cu -3.80 0.77 -1.51; Ta -2.97 -0.79 2.81; Ta -2.12 2.27 2.78; Ta 0.82 2.98 2.80; Ta 3.00 0.78 2.82; Ta -0.88 -2.96 2.84; N -1.15 -1.10 3.89; Cu 2.58 2.96 -1.52; N 1.60 -0.45 3.97; N -0.41 1.63 3.97; Cu 3.90 -2.31 0.63; Cu -3.89 2.37 0.67; Cu 0.03 -2.92 -3.65; Cu -2.53 1.49 -3.65; Cu 2.57 1.50 -3.64; Cu -4.85 0.04 0.67; Cu 4.90 0.02 0.63; N 0.90 -3.24 3.99; Cu -2.50 -2.90 -3.56; N -3.22 0.99 4.01; Cu -1.25 3.68 -3.56; Cu 3.82 -0.70 -3.56; Cu -3.79 -0.69 -3.61; Cu 2.55 -2.92 -3.61; Cu 1.31 3.69 -3.61; N 2.37 2.34 4.17; Cu 5.08 -1.44 -1.46; Ta 0.37 -1.65 5.40; Ta -1.63 0.46 5.40; Ta 1.11 1.08 5.45; Cu 0.03 0.03 -5.70; Ta 5.08 -1.42 2.84; Ta -5.06 1.47 2.95; N 3.81 -2.65 4.10; Cu -1.25 -2.18 -5.68; Cu -1.24 2.23 -5.68; Cu 2.57 0.03 -5.68; Cu -2.52 0.03 -5.71; Cu 1.30 -2.18 -5.70; N 4.60 0.20 4.22; Cu 1.30 2.23 -5.69; Ta -2.40 -2.31 5.42; Cu -5.03 1.49 -3.64; Ta 3.21 -1.06 5.45; Ta -0.95 3.26 5.45; Cu -6.38 2.06 0.67; Cu 6.41 -2.04 0.64; N -0.13 -0.12 6.94; Ta -4.62 -0.15 5.25; Ta -3.82 2.66 5.39; Cu 3.82 -2.16 -5.65; Cu -3.77 2.22 -5.73; N 0.88 2.98 6.53; N 3.00 0.78 6.54; N -3.11 -0.68 6.70; N -0.83 -3.07 6.73; N 1.96 -2.32 6.85; N -2.25 2.06 6.85; Cu 5.09 0.02 -5.65; Cu -5.03 0.03 -5.72; Cu 0.02 -1.45 -7.72; Cu -1.25 0.78 -7.72; Cu 1.32 0.76 -7.71; N 6.68 -1.97 4.22; Ta 1.71 -0.45 7.98; Ta -0.39 1.73 7.98; Ta -1.47 -1.39 7.97; Cu -2.52 -1.44 -7.74; Cu 2.59 -1.44 -7.73; Cu 0.03 2.98 -7.73; N 5.07 -1.43 6.44; Ta 2.33 2.26 7.97; N -5.13 1.40 6.76; Cu -1.25 -3.64 -7.77; Cu -2.50 2.97 -7.78; Cu 3.85 0.75 -7.76; Cu 1.29 -3.62 -7.82; Cu -3.76 0.77 -7.83; Ta -6.66 2.00 5.26; Cu 2.56 2.95 -7.82; Cu 6.35 -2.16 -5.65; Cu -6.29 2.21 -5.73; Ta -3.49 0.85 8.15; Ta 0.70 -3.51 8.17; Ta 4.54 0.07 7.97; Ta 3.84 -2.62 7.94; Cu 5.09 -1.43 -7.73; N 0.35 -1.70 9.27; N -1.70 0.41 9.27; N 1.10 1.09 9.43; Cu 1.30 -0.74 -9.69; Cu 0.08 1.53 -9.69; Cu -1.27 -0.68 -9.71; N 3.22 -1.05 9.38; N -0.97 3.25 9.38; N -2.63 -2.55 9.39; Cu -0.06 -2.92 -9.84; Cu 2.65 1.42 -9.82; Cu -2.47 1.59 -9.85; N -3.80 2.69 9.24; N -4.80 -0.41 9.29; Ta 6.55 -2.04 7.97; Cu -2.53 -2.88 -9.85; Cu -1.20 3.72 -9.84; Cu 3.85 -0.73 -9.84; Cu -3.71 -0.68 -9.92; Cu 2.52 -2.85 -9.91; Cu 1.30 3.64 -9.91; Ta -0.15 -0.14 10.76; Ta 0.74 2.85 10.65; Ta 2.84 0.69 10.66; Ta -3.06 -0.81 10.60; Ta -0.87 -3.01 10.61; Ta -2.27 2.04 10.64; Ta 2.00 -2.32 10.64; Cu -5.02 1.49 -9.93; Cu 0.05 0.06 -11.55; N -6.93 1.79 9.30; Ta 4.94 -1.57 10.54; Ta -5.14 1.39 10.51; Cu 2.47 -0.37 -11.89; Cu 0.91 -2.22 -11.92; Cu 1.58 1.93 -11.91; Cu -1.51 -1.87 -11.93; Cu -0.84 2.34 -11.92; Cu -2.36 0.40 -11.95; Cu 3.92 -2.30 -12.01; Cu -3.84 2.36 -12.03; Cu -4.85 0.03 -12.05; Cu 4.93 0.02 -12.03; Cu -6.35 2.08 -12.05; Cu 6.45 -2.00 -12.02"}, "run_times": ["relaxations with the learned potential PET-MAD, which propose the guest's sites, 3 runs (108 to 154 atoms): 130 to 330 s each on 16 vCPUs (AMD EPYC, Intel Xeon).", "r²SCAN relaxation in our DFT code, 4 runs (108 to 109 atoms): 95 to 232 s each on 8 vCPUs (AMD EPYC).", "r²SCAN single point, with a search for lower electronic states, in our DFT code, 4 runs (108 to 154 atoms): 35 to 99 s each on one H200.", "r²SCAN single point, with a search for lower electronic states, in our DFT code, 12 runs (109 to 155 atoms): 36 to 105 s each on one H100.", "PBEsol stresses of the perfect crystal, for its lattice, in our DFT code (1 atoms): 4 s on 16 vCPUs (AMD EPYC).", "PBEsol single point, with a search for lower electronic states, in our DFT code, 3 runs (108 to 154 atoms): 22 to 44 s each on one H200.", "RPBE stresses of the perfect crystal, for its lattice, in our DFT code (1 atoms): 5 s on 16 vCPUs (AMD EPYC).", "RPBE single point, with a search for lower electronic states, in our DFT code, 2 runs (108 to 154 atoms): 25 to 50 s each on one H200.", "RPBE single point, with a search for lower electronic states, in our DFT code, 5 runs (108 to 155 atoms): 30 to 65 s each on one H100.", "r²SCAN relaxation in our DFT code, in which at least one calculation stopped for want of memory: 222 s on 8 vCPUs (AMD EPYC).", "r²SCAN relaxation in our DFT code, 11 runs (154 to 155 atoms): 307 to 3,266 s each on 16 vCPUs (AMD EPYC, Intel Xeon).", "PBEsol single point, with a search for lower electronic states, in our DFT code, 4 runs (154 to 155 atoms): 34 to 52 s each on one H100.", "PBEsol single point, with a search for lower electronic states, in our DFT code (154 atoms): 705 s on 16 vCPUs (AMD EPYC).", "RPBE single point, with a search for lower electronic states, in our DFT code (154 atoms): 667 s on 16 vCPUs (AMD EPYC).", "r²SCAN relaxation in our DFT code (154 atoms): 34 s on one H200.", "r²SCAN relaxation in our DFT code, 9 runs (154 to 155 atoms): 27 to 40 s each on one H100."]}